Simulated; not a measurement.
{"series": "the step Si–Si + H₂ → Si–H + H–Si, at the O vacancy of amorphous SiO₂ in a stack of SiO₂ on strained Si₀.₅Ge₀.₅(001), by its depth at interface 1, strained Si₀.₅Ge₀.₅(001) under SiO₂", "what_changes": "its depth, and with it the local bonds and strain, which differ from site to site", "about": "These values are gathered from the members' own records, and the series may have further members that aren't given here. A pair of members is compared in the methods that have both. The methods disagree on it if two put it in opposite orders, each by more than any stated margin, and it's otherwise too close to tell if one is within that margin. Signs are counted likewise. A percentage is null where the mean size is within the margin. Agreement between methods doesn't show that they're right.", "quantities": [{"quantity": "the barrier from the start, in eV", "methods_and_checks": ["Plane-wave PAW DFT, with waves that fade out about a cutoff of 510 eV and end at 561, the one k-point (¼, ¼, ¼) and 0.01 eV of Gaussian smearing. A learned potential proposed each route, and r²SCAN and HSE06 each relaxed its ends and its elastic band, unless a member's note says otherwise. The other hybrids are single points on HSE06's path, and the other functionals on r²SCAN's. Each member has its own lowest route, so the partner atoms can differ, as well as what the series changes. A route has a start and an end. Each is this route's own local minimum, with the reactants or the products side by side, and their lowest form can lie well under it. A site alone was relaxed once from the clean stack's structure, with no search for lower forms. Against 10 measured activation energies of H₂'s reaction with dangling bonds and of the H's loss, with zero-point terms, HSE06 was 0.35 eV off on average (16% of their size). That missed our marks, but beat predicting no change between like cases. The others' mean misses were: HISS 0.36 eV (17%), r²SCAN 0.39 eV (18%). At the Si and Ge of a channel, its barriers counted from H₂ in the gas were on average 0.33 eV too low (21%), and its energies to free an H atom 0.48 eV too high (18%). Some of the measured barriers count from H₂ dissolved in the oxide, which could move that first error by 0.1 eV (6%) either way. Those are all in Si, SiGe, SiC or SiO₂, and no other material's, passivant's or step's energy was checked. On SiO₂ on strained Si₀.₅Ge₀.₅(001): The disorder of so small a cell leaves a built-in field of about 0.5 V/nm in the film, in HSE06, which shifts its levels with depth."], "members": [{"member": "at a depth of -0.9 Å (O208, which was bonded to two O, one Ge and one Si)", "note": "In r²SCAN another route's start, with the reactants placed otherwise, lies 0.07 eV under this one's, so the barrier from there is that much higher.", "HSE06": 1.45, "HISS": 1.55, "r²SCAN": 1.4, "r²SCAN+rVV10": 1.4, "RPBE": 1.45}, {"member": "at a depth of 0.1 Å (O203, which was bonded to four O)", "note": "In HSE06 and r²SCAN the program warned that an end may lie above its minimum, which would make the barrier from it too low. In HSE06 the path dips at least 0.13 eV under its start on that side of the top, so the barrier from that dip is higher.", "HSE06": 2.13, "HISS": 2.29, "r²SCAN": 2.15, "r²SCAN+rVV10": 2.16, "RPBE": 2.17}, {"member": "at a depth of 2.0 Å (O200, which was bonded to four O)", "note": "In HSE06 and r²SCAN an atom over 5 Å away moves by over 0.4 Å between the ends, so the energies may include a change in the stack itself.", "HSE06": 1.84, "HISS": 1.92, "r²SCAN": 1.8, "r²SCAN+rVV10": 1.81, "RPBE": 1.9}, {"member": "at a depth of 5.7 Å (O153, which was bonded to four O)", "note": "In r²SCAN another route's start, with the reactants placed otherwise, lies 0.32 eV under this one's, so the barrier from there is that much higher.", "HSE06": 1.71, "HISS": 1.79, "r²SCAN": 1.67, "r²SCAN+rVV10": 1.68, "RPBE": 1.78}], "agreement": {"margin": 0.05, "all methods": {"on_each_member's_sign": {"agree": 4, "disagree": 0}, "on_each_pair's_order": {"agree": 6, "disagree": 0}}, "HISS against HSE06": {"on_each_member's_sign": {"agree": 4, "disagree": 0}, "on_each_pair's_order": {"agree": 6, "disagree": 0}, "mean_difference": 0.105, "mean_absolute_difference_as_percent_of_the_mean_size": 5.9, "mean_absolute_difference_in_changes_between_members_as_percent_of_their_mean_size": 12.0}, "r²SCAN against HSE06": {"on_each_member's_sign": {"agree": 4, "disagree": 0}, "on_each_pair's_order": {"agree": 6, "disagree": 0}, "mean_difference": -0.0275, "mean_absolute_difference_as_percent_of_the_mean_size": 2.1, "mean_absolute_difference_in_changes_between_members_as_percent_of_their_mean_size": 9.7}, "r²SCAN+rVV10 against HSE06": {"on_each_member's_sign": {"agree": 4, "disagree": 0}, "on_each_pair's_order": {"agree": 6, "disagree": 0}, "mean_difference": -0.02, "mean_absolute_difference_as_percent_of_the_mean_size": 2.0, "mean_absolute_difference_in_changes_between_members_as_percent_of_their_mean_size": 11.1}, "RPBE against HSE06": {"on_each_member's_sign": {"agree": 4, "disagree": 0}, "on_each_pair's_order": {"agree": 6, "disagree": 0}, "mean_difference": 0.0425, "mean_absolute_difference_as_percent_of_the_mean_size": 2.4, "mean_absolute_difference_in_changes_between_members_as_percent_of_their_mean_size": 10.6}}}, {"quantity": "the reverse barrier, in eV", "methods_and_checks": ["Plane-wave PAW DFT, with waves that fade out about a cutoff of 510 eV and end at 561, the one k-point (¼, ¼, ¼) and 0.01 eV of Gaussian smearing. A learned potential proposed each route, and r²SCAN and HSE06 each relaxed its ends and its elastic band, unless a member's note says otherwise. The other hybrids are single points on HSE06's path, and the other functionals on r²SCAN's. Each member has its own lowest route, so the partner atoms can differ, as well as what the series changes. A route has a start and an end. Each is this route's own local minimum, with the reactants or the products side by side, and their lowest form can lie well under it. A site alone was relaxed once from the clean stack's structure, with no search for lower forms. Against 10 measured activation energies of H₂'s reaction with dangling bonds and of the H's loss, with zero-point terms, HSE06 was 0.35 eV off on average (16% of their size). That missed our marks, but beat predicting no change between like cases. The others' mean misses were: HISS 0.36 eV (17%), r²SCAN 0.39 eV (18%). At the Si and Ge of a channel, its barriers counted from H₂ in the gas were on average 0.33 eV too low (21%), and its energies to free an H atom 0.48 eV too high (18%). Some of the measured barriers count from H₂ dissolved in the oxide, which could move that first error by 0.1 eV (6%) either way. Those are all in Si, SiGe, SiC or SiO₂, and no other material's, passivant's or step's energy was checked. On SiO₂ on strained Si₀.₅Ge₀.₅(001): The disorder of so small a cell leaves a built-in field of about 0.5 V/nm in the film, in HSE06, which shifts its levels with depth."], "members": [{"member": "at a depth of -0.9 Å (O208, which was bonded to two O, one Ge and one Si)", "note": "In r²SCAN another route's start, with the reactants placed otherwise, lies 0.07 eV under this one's, so the barrier from there is that much higher.", "HSE06": 2.08, "HISS": 2.34, "r²SCAN": 2.05, "r²SCAN+rVV10": 2.03, "RPBE": 1.77}, {"member": "at a depth of 0.1 Å (O203, which was bonded to four O)", "note": "In HSE06 and r²SCAN the program warned that an end may lie above its minimum, which would make the barrier from it too low. In HSE06 the path dips at least 0.13 eV under its start on that side of the top, so the barrier from that dip is higher.", "HSE06": 2.75, "HISS": 3.06, "r²SCAN": 2.68, "r²SCAN+rVV10": 2.65, "RPBE": 2.4}, {"member": "at a depth of 2.0 Å (O200, which was bonded to four O)", "note": "In HSE06 and r²SCAN an atom over 5 Å away moves by over 0.4 Å between the ends, so the energies may include a change in the stack itself.", "HSE06": 2.46, "HISS": 2.77, "r²SCAN": 2.35, "r²SCAN+rVV10": 2.32, "RPBE": 2.1}, {"member": "at a depth of 5.7 Å (O153, which was bonded to four O)", "note": "In r²SCAN another route's start, with the reactants placed otherwise, lies 0.32 eV under this one's, so the barrier from there is that much higher.", "HSE06": 3.53, "HISS": 4.0, "r²SCAN": 3.4, "r²SCAN+rVV10": 3.36, "RPBE": 2.85}], "agreement": {"margin": 0.05, "all methods": {"on_each_member's_sign": {"agree": 4, "disagree": 0}, "on_each_pair's_order": {"agree": 6, "disagree": 0}}, "HISS against HSE06": {"on_each_member's_sign": {"agree": 4, "disagree": 0}, "on_each_pair's_order": {"agree": 6, "disagree": 0}, "mean_difference": 0.338, "mean_absolute_difference_as_percent_of_the_mean_size": 12.5, "mean_absolute_difference_in_changes_between_members_as_percent_of_their_mean_size": 13.6}, "r²SCAN against HSE06": {"on_each_member's_sign": {"agree": 4, "disagree": 0}, "on_each_pair's_order": {"agree": 6, "disagree": 0}, "mean_difference": -0.085, "mean_absolute_difference_as_percent_of_the_mean_size": 3.1, "mean_absolute_difference_in_changes_between_members_as_percent_of_their_mean_size": 7.3}, "r²SCAN+rVV10 against HSE06": {"on_each_member's_sign": {"agree": 4, "disagree": 0}, "on_each_pair's_order": {"agree": 6, "disagree": 0}, "mean_difference": -0.115, "mean_absolute_difference_as_percent_of_the_mean_size": 4.3, "mean_absolute_difference_in_changes_between_members_as_percent_of_their_mean_size": 8.6}, "RPBE against HSE06": {"on_each_member's_sign": {"agree": 4, "disagree": 0}, "on_each_pair's_order": {"agree": 6, "disagree": 0}, "mean_difference": -0.425, "mean_absolute_difference_as_percent_of_the_mean_size": 15.7, "mean_absolute_difference_in_changes_between_members_as_percent_of_their_mean_size": 24.1}}}, {"quantity": "the reaction energy, in eV", "methods_and_checks": ["Plane-wave PAW DFT, with waves that fade out about a cutoff of 510 eV and end at 561, the one k-point (¼, ¼, ¼) and 0.01 eV of Gaussian smearing. A learned potential proposed each route, and r²SCAN and HSE06 each relaxed its ends and its elastic band, unless a member's note says otherwise. The other hybrids are single points on HSE06's path, and the other functionals on r²SCAN's. Each member has its own lowest route, so the partner atoms can differ, as well as what the series changes. A route has a start and an end. Each is this route's own local minimum, with the reactants or the products side by side, and their lowest form can lie well under it. A site alone was relaxed once from the clean stack's structure, with no search for lower forms. Against 10 measured activation energies of H₂'s reaction with dangling bonds and of the H's loss, with zero-point terms, HSE06 was 0.35 eV off on average (16% of their size). That missed our marks, but beat predicting no change between like cases. The others' mean misses were: HISS 0.36 eV (17%), r²SCAN 0.39 eV (18%). At the Si and Ge of a channel, its barriers counted from H₂ in the gas were on average 0.33 eV too low (21%), and its energies to free an H atom 0.48 eV too high (18%). Some of the measured barriers count from H₂ dissolved in the oxide, which could move that first error by 0.1 eV (6%) either way. Those are all in Si, SiGe, SiC or SiO₂, and no other material's, passivant's or step's energy was checked. On SiO₂ on strained Si₀.₅Ge₀.₅(001): The disorder of so small a cell leaves a built-in field of about 0.5 V/nm in the film, in HSE06, which shifts its levels with depth."], "members": [{"member": "at a depth of -0.9 Å (O208, which was bonded to two O, one Ge and one Si)", "note": "In r²SCAN another route's start, with the reactants placed otherwise, lies 0.07 eV under this one's, so the barrier from there is that much higher.", "HSE06": -0.64, "HISS": -0.79, "r²SCAN": -0.65, "r²SCAN+rVV10": -0.63, "RPBE": -0.32}, {"member": "at a depth of 0.1 Å (O203, which was bonded to four O)", "note": "In HSE06 and r²SCAN the program warned that an end may lie above its minimum, which would make the barrier from it too low. In HSE06 the path dips at least 0.13 eV under its start on that side of the top, so the barrier from that dip is higher.", "HSE06": -0.62, "HISS": -0.77, "r²SCAN": -0.53, "r²SCAN+rVV10": -0.5, "RPBE": -0.24}, {"member": "at a depth of 2.0 Å (O200, which was bonded to four O)", "note": "In HSE06 and r²SCAN an atom over 5 Å away moves by over 0.4 Å between the ends, so the energies may include a change in the stack itself.", "HSE06": -0.62, "HISS": -0.85, "r²SCAN": -0.55, "r²SCAN+rVV10": -0.5, "RPBE": -0.2}, {"member": "at a depth of 5.7 Å (O153, which was bonded to four O)", "note": "In r²SCAN another route's start, with the reactants placed otherwise, lies 0.32 eV under this one's, so the barrier from there is that much higher.", "HSE06": -1.82, "HISS": -2.21, "r²SCAN": -1.73, "r²SCAN+rVV10": -1.68, "RPBE": -1.07}], "agreement": {"margin": 0.05, "all methods": {"on_each_member's_sign": {"agree": 4, "disagree": 0}, "on_each_pair's_order": {"agree": 3, "disagree": 1, "too_close_to_tell": 2}}, "HISS against HSE06": {"on_each_member's_sign": {"agree": 4, "disagree": 0}, "on_each_pair's_order": {"agree": 3, "disagree": 0, "too_close_to_tell": 3}, "mean_difference": -0.23, "mean_absolute_difference_as_percent_of_the_mean_size": 24.9, "mean_absolute_difference_in_changes_between_members_as_percent_of_their_mean_size": 22.1}, "r²SCAN against HSE06": {"on_each_member's_sign": {"agree": 4, "disagree": 0}, "on_each_pair's_order": {"agree": 3, "disagree": 0, "too_close_to_tell": 3}, "mean_difference": 0.06, "mean_absolute_difference_as_percent_of_the_mean_size": 7.0, "mean_absolute_difference_in_changes_between_members_as_percent_of_their_mean_size": 8.8}, "r²SCAN+rVV10 against HSE06": {"on_each_member's_sign": {"agree": 4, "disagree": 0}, "on_each_pair's_order": {"agree": 3, "disagree": 0, "too_close_to_tell": 3}, "mean_difference": 0.0975, "mean_absolute_difference_as_percent_of_the_mean_size": 10.5, "mean_absolute_difference_in_changes_between_members_as_percent_of_their_mean_size": 10.8}, "RPBE against HSE06": {"on_each_member's_sign": {"agree": 4, "disagree": 0}, "on_each_pair's_order": {"agree": 3, "disagree": 0, "too_close_to_tell": 3}, "mean_difference": 0.468, "mean_absolute_difference_as_percent_of_the_mean_size": 50.5, "mean_absolute_difference_in_changes_between_members_as_percent_of_their_mean_size": 36.7}}}, {"quantity": "the top's height over the separated reactants, with the site neutral, any molecule in the gas and any carrier at the band edge of Si₀.₅Ge₀.₅, in eV", "methods_and_checks": ["Plane-wave PAW DFT, with waves that fade out about a cutoff of 510 eV and end at 561, the one k-point (¼, ¼, ¼) and 0.01 eV of Gaussian smearing. A learned potential proposed each route, and r²SCAN and HSE06 each relaxed its ends and its elastic band, unless a member's note says otherwise. The other hybrids are single points on HSE06's path, and the other functionals on r²SCAN's. Each member has its own lowest route, so the partner atoms can differ, as well as what the series changes. A route has a start and an end. Each is this route's own local minimum, with the reactants or the products side by side, and their lowest form can lie well under it. A site alone was relaxed once from the clean stack's structure, with no search for lower forms. Against 10 measured activation energies of H₂'s reaction with dangling bonds and of the H's loss, with zero-point terms, HSE06 was 0.35 eV off on average (16% of their size). That missed our marks, but beat predicting no change between like cases. The others' mean misses were: HISS 0.36 eV (17%), r²SCAN 0.39 eV (18%). At the Si and Ge of a channel, its barriers counted from H₂ in the gas were on average 0.33 eV too low (21%), and its energies to free an H atom 0.48 eV too high (18%). Some of the measured barriers count from H₂ dissolved in the oxide, which could move that first error by 0.1 eV (6%) either way. Those are all in Si, SiGe, SiC or SiO₂, and no other material's, passivant's or step's energy was checked. On SiO₂ on strained Si₀.₅Ge₀.₅(001): The disorder of so small a cell leaves a built-in field of about 0.5 V/nm in the film, in HSE06, which shifts its levels with depth."], "members": [{"member": "at a depth of -0.9 Å (O208, which was bonded to two O, one Ge and one Si)", "note": "In r²SCAN another route's start, with the reactants placed otherwise, lies 0.07 eV under this one's, so the barrier from there is that much higher.", "HSE06": 1.63, "HISS": 1.68, "r²SCAN": 1.58, "r²SCAN+rVV10": 1.48, "RPBE": 1.94}, {"member": "at a depth of 2.0 Å (O200, which was bonded to four O)", "note": "In HSE06 and r²SCAN an atom over 5 Å away moves by over 0.4 Å between the ends, so the energies may include a change in the stack itself.", "HSE06": 2.13, "HISS": 2.15, "r²SCAN": 2.01, "r²SCAN+rVV10": 1.93, "RPBE": 2.49}, {"member": "at a depth of 5.7 Å (O153, which was bonded to four O)", "note": "In r²SCAN another route's start, with the reactants placed otherwise, lies 0.32 eV under this one's, so the barrier from there is that much higher.", "HSE06": 2.35, "HISS": 2.37, "r²SCAN": 2.23, "r²SCAN+rVV10": 2.15, "RPBE": 2.74}], "agreement": {"margin": 0.05, "all methods": {"on_each_member's_sign": {"agree": 3, "disagree": 0}, "on_each_pair's_order": {"agree": 3, "disagree": 0}}, "HISS against HSE06": {"on_each_member's_sign": {"agree": 3, "disagree": 0}, "on_each_pair's_order": {"agree": 3, "disagree": 0}, "mean_difference": 0.03, "mean_absolute_difference_as_percent_of_the_mean_size": 1.5, "mean_absolute_difference_in_changes_between_members_as_percent_of_their_mean_size": 4.2}, "r²SCAN against HSE06": {"on_each_member's_sign": {"agree": 3, "disagree": 0}, "on_each_pair's_order": {"agree": 3, "disagree": 0}, "mean_difference": -0.0967, "mean_absolute_difference_as_percent_of_the_mean_size": 4.7, "mean_absolute_difference_in_changes_between_members_as_percent_of_their_mean_size": 9.7}, "r²SCAN+rVV10 against HSE06": {"on_each_member's_sign": {"agree": 3, "disagree": 0}, "on_each_pair's_order": {"agree": 3, "disagree": 0}, "mean_difference": -0.183, "mean_absolute_difference_as_percent_of_the_mean_size": 9.0, "mean_absolute_difference_in_changes_between_members_as_percent_of_their_mean_size": 6.9}, "RPBE against HSE06": {"on_each_member's_sign": {"agree": 3, "disagree": 0}, "on_each_pair's_order": {"agree": 3, "disagree": 0}, "mean_difference": 0.353, "mean_absolute_difference_as_percent_of_the_mean_size": 17.3, "mean_absolute_difference_in_changes_between_members_as_percent_of_their_mean_size": 11.1}}}]}